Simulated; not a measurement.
{"formula": "Ti", "space_group": "P6/mmm", "property": "surface energy and work function", "of": {"face": "(0 0 0 1)", "terminations": ["Ti, with 2 Ti at 1.41 Å beneath it as cut", "2 Ti, with Ti at 1.41 Å beneath it as cut"]}, "method": {"name": "r²SCAN on a slab", "program": "dft", "known_error": "In our r²SCAN tests, work functions were 0.2 eV too low on average and up to 0.7 (37 faces of 16 crystals), and five elements' mean surface energies within 21% of measurement; compounds' are untested."}, "notes": ["The surface stress is rough: in our test on one face of a metal, it went from 0.8 to 1.9 N/m with the mesh and the thickness.", "The cut breaks 49.8 Ti–Ti (2.82 to 2.99 Å) bonds per nm², for the two new faces together.", "The slab's two sides differ, so its energy and stress are their means, and any pair of numbers is in the order of the terminations.", "The slab is bare and stoichiometric. A learned potential (PET-OMat) chose its cut and starting positions, from which r²SCAN relaxed it, with its middle held. A reconstruction may have been missed, and no other thickness was tried."], "values": {"mean_surface_energy_J_per_m2": 2.38, "work_function_eV": [3.36, 3.61], "mean_tensile_surface_stress_averaged_over_directions_N_per_m": 1.7, "outer_atoms_move_out_from_slab_middle_A": [{"Ti": -0.14}, {"Ti": -0.15}]}, "measured": ["Measured on Ti (P63/mmc): mean surface energy 1.7 J/m².", "Measured on Ti (phase not stated): mean surface energy 1.7 J/m² (high temperature, printed temperature unit doubtful).", "Measured on Ti (P63/mmc): work function 4.45 eV ((0001) face).", "Measured on Ti (hcp, P63/mmc): work function 4.45 eV ((0001) face)."], "structure": {"cell": {"a": 4.568, "c": 2.825}, "sites": [["Ti", "1a", 0, 0, 0], ["Ti", "2d", "1/3", "2/3", 0.5]], "relaxed_in": "r²SCAN", "starting_structure": "a calculated one from the Materials Project", "slab": {"atoms": 18, "thickness_A": 16.9, "surface_cell": {"a": 4.57, "b": 4.57, "gamma": 120.0}}}, "ground_state": {"method": "r²SCAN", "program": "dft", "energy_above_hull_meV_per_atom": 6, "magnetic_order": "none"}, "notes_on_the_results": {"notes": ["Another cut of this face gives 2.48 J/m².", "The remaining notes are on the crystal's structure and ground state.", "The crystal lies 6 meV per atom above another structure of this formula, one from the Materials Project in space group P6/mmm, which starts out like this one and relaxes to a lower minimum."]}, "run_times": {"this_property": ["The learned potential PET-OMat, first guess at the structure, which DFT may not use (3 atoms): 8 s on 4 vCPUs (AMD EPYC).", "The learned potential PET-OMat, screening and relaxations of candidate slabs, 4 runs (at most 112 atoms): from 21 s (1 face) to 73 s (11 faces) on 16 vCPUs, summing to 2.5 min.", "r²SCAN relaxation in a fixed cell, 5 runs (cell with vacuum): from 70 s (18 atoms, 64 k-points, 4 steps) to 3.4 min (36 atoms, 40 k-points, 5 steps) on 16 vCPUs (AMD EPYC), summing to 11 min.", "r²SCAN single point, 5 runs: from 10 s (6 atoms, 2,040 k-points) to 96 s (24 atoms, 120 k-points, cell with vacuum) on 16 vCPUs (AMD EPYC), summing to 4.9 min.", "r²SCAN single point, 5 runs: from 4 s (3 atoms, 3,312 k-points) to 34 s (6 atoms, 2,040 k-points) on 4 vCPUs (AMD EPYC), summing to 1.8 min.", "Together these used 5.0 vCPU-hours.", "These runs were for 5 cuts of its faces together."]}}